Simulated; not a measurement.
{"formula": "Sr3CdIrO6", "space_group": "R-3c", "property": "a calculation that gave no result", "of": {"calculation": "magnetocrystalline anisotropy", "settings": {"functional": "r2SCAN", "self-consistent": false}}, "method": {"name": "magnetocrystalline anisotropy, for the crystal as relaxed in r²SCAN", "program": "dft"}, "notes": ["The remaining notes are on the crystal's structure and ground state.", "The ground state's two gaps alone don't show whether spin–orbit coupling has inverted the bands.", "The magnetic orders were compared without spin–orbit coupling, which is strong on Ir, and can change which is lowest.", "r²SCAN can choose the wrong magnetic order, or give one to a crystal that really has none."], "caution": "The crystal's structure or ground state is in some doubt; see the notes after the results.", "structure": {"cell": {"a": 9.629, "c": 11.688}, "sites": [["Sr", "18e", 0.3625, 0, 0.25], ["Cd", "6a", 0, 0, 0.25], ["Ir", "6b", 0, 0, 0], ["O", "36f", 0.0215, 0.1776, 0.3946]], "relaxed_in": "r²SCAN", "starting_structure": "a calculated one from the Materials Project"}, "ground_state": {"method": "r²SCAN", "program": "dft", "energy_above_hull_meV_per_atom": 0, "magnetic_order": "ferromagnetic", "kind_of_order_is_decided_in_this_method": false}, "notes_on_the_results": {"notes": ["The anisotropy is not settled, since second variation couldn't be solved, and self-consistent runs alone aren't made for an order of so low a symmetry. The finest k-mesh has 128 points, with a smearing of 0.1 eV.", "The remaining notes are on the crystal's structure and ground state.", "The magnetic order is undecided, since the lowest states are too close to rank with confidence.", "A distortion to a lower symmetry strains the crystal by up to 0.9% and shifts atoms by up to 0.04 Å, which is averaged out in the structure that is given.", "Without a U, the gap in r²SCAN of a compound with moments on an open d shell can be several times too narrow."]}, "run_times": {"this_calculation": ["r²SCAN single point with force-theorem magnetic anisotropy, stopped by an error (22 atoms, 128 k-points, spin-polarised): 98 s on 16 vCPUs (AMD EPYC).", "r²SCAN single point (22 atoms, 128 k-points, spin-polarised): 52 s on 16 vCPUs (AMD EPYC).", "pymatgen, Ewald sums of magnetic dipoles: 2 s on 4 vCPUs (Intel Xeon).", "Together these used 40 vCPU-minutes."]}}